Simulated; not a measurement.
{"formula": "Ni3Cu", "space_group": "Cmmm", "property": "plasma frequency and Fermi velocity", "method": {"name": "r²SCAN", "program": "The DFT code and BoltzTraP2 26.3.1", "known_error": "In our tests on 28 metals, its plasma frequencies missed the measured ones by 13% in the median and were mostly too high, most of all in the magnets Fe and FeSn, at 1.7 and 2.6 times the measured."}, "notes": ["BoltzTraP2 interpolated the bands from 2000 irreducible k-points. The sums over the Fermi surface are at 300 K, without spin–orbit coupling. The plasma frequency is Drude's, unscreened. All electrons are taken to have one mean free path λ, which isn't calculated. Correlations that make electrons heavier are left out.", "These are the figures of the magnetic order that is given, and can change much with that order.", "The remaining notes are on the crystal's structure and ground state.", "r²SCAN can give a metal moments that are too large, or that the real one lacks, and can choose the wrong order."], "caution": "The crystal's structure or ground state is in some doubt; see the notes after the results.", "values": {"plasma_frequency_eV": 6.43, "rms_fermi_velocity_1e5_m_per_s": 4.17, "resistivity_times_mean_free_path_1e-16_ohm_m2": 6.11, "lowest_plasma_frequency_eV": 6.18, "highest_plasma_frequency_eV": 6.88, "resistivity_times_mean_free_path_along_best_axis_1e-16_ohm_m2": 5.04, "resistivity_times_mean_free_path_along_worst_axis_1e-16_ohm_m2": 6.98, "spin_polarisation_of_current_percent": 36}, "structure": {"cell": {"a": 4.96, "b": 7.008, "c": 2.463}, "sites": [["Ni", "2a", 0, 0, 0], ["Ni", "4f", 0.25, 0.25, 0.5], ["Cu", "2b", 0.5, 0, 0]], "relaxed_in": "r²SCAN", "starting_structure": "a calculated one from the Alexandria database"}, "ground_state": {"method": "r²SCAN", "program": "dft", "energy_above_hull_meV_per_atom": 45, "magnetic_order": "ferromagnetic"}, "notes_on_the_results": {"notes": ["The plasma frequency is 6.88 eV along c, 6.22 along a and 6.18 along b, with a root mean square of 6.43.", "The resistivity times λ is 5.04 × 10⁻¹⁶ Ω m² along c, 6.70 along a and 6.98 along b, with a harmonic mean of 6.11.", "The mean plasma frequency is 5.31 eV for the majority spin and 3.63 eV for the minority spin, which add in squares. In these sums the two spins have 0.16 and 0.82 states per eV and atom, with root-mean-square velocities of 8.48 and 2.57 × 10⁵ m/s. With one relaxation time, the current's spin polarisation is 36%, in favour of the majority spin.", "The remaining notes are on the crystal's structure and ground state.", "Another structure of this formula, one from Alexandria in space group R-3m, lies 19 meV per atom below the crystal."]}, "run_times": {"this_property": ["r²SCAN single point with band energies, 7 runs (4 atoms, 5,040 k-points, spin-polarised): from 18 s (bands at 312 k-points) to 30 s (bands at 686 k-points) on 16 vCPUs (AMD EPYC), summing to 2.9 min.", "BoltzTraP2, band interpolation and Boltzmann transport, 3 runs (4 atoms): from 31 s (13 bands, 312 irreducible k-points) to 68 s (13 bands, 2,000 irreducible k-points) on 4 vCPUs (AMD EPYC), summing to 2.2 min.", "Together these used 55 vCPU-minutes."]}}